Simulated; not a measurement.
{"formula": "Ca5Ni17Ge8", "space_group": "Amm2", "property": "relaxed structure and formation energy", "method": {"name": "r²SCAN", "program": "dft", "known_error": "On alloys and other crystals with few anions or none in our tests, it missed measured formation enthalpies by 0.05 eV per atom and volumes by 1.5% on average. Its competing phases and elements may have used any of our builds. Put on one zero, their energies agreed within 0.13 meV per atom in nine of ten, but about one magnetic run in fifty ended in another state."}, "notes": ["A learned potential took the relaxation's first steps, and DFT finished it. No distortion of lower symmetry was looked for, except any that an order of spins or orbitals brings, so the crystal may be unstable against one.", "The hull is built from a list of measured and predicted phases of these elements, in the same method. Most of those were relaxed by a learned potential and then loosely by DFT, which in a few left the potential's cell as it was.", "In our tests the cohesive energies of 22 transition metals missed by 0.4 eV per atom on average, and a compound carries its elements' errors in proportion.", "The states at the Fermi level are averaged over about 0.1 eV.", "A label such as Ca1 counts that element's sites, in the structure's order.", "The formation energy is relative to fcc Ca, ferromagnetic fcc Ni and diamond Ge.", "Our list of phases has no other structure of this formula, so none was compared."], "structure": {"cell": {"a": 3.987, "b": 25.004, "c": 8.922}, "sites": [["Ca", "2a", 0, 0, 0], ["Ca", "4d", 0, 0.1946, 0.2344], ["Ca", "4e", 0.5, 0.105, 0.5056], ["Ni", "2b", 0.5, 0, 0.2901], ["Ni", "4d", 0, 0.0486, 0.6963], ["Ni", "4d", 0, 0.0631, 0.2687], ["Ni", "4d", 0, 0.1118, 0.0187], ["Ni", "4d", 0, 0.2015, 0.576], ["Ni", "4d", 0, 0.2137, 0.9181], ["Ni", "4e", 0.5, 0.0848, 0.8533], ["Ni", "4e", 0.5, 0.1658, 0.0037], ["Ni", "4e", 0.5, 0.1983, 0.747], ["Ge", "2a", 0, 0, 0.4594], ["Ge", "2b", 0.5, 0, 0.738], ["Ge", "4d", 0, 0.1378, 0.7643], ["Ge", "4e", 0.5, 0.085, 0.1459], ["Ge", "4e", 0.5, 0.2402, 0.499]], "relaxed_in": "r²SCAN", "before_relaxation": {"source": "a calculated one from the Materials Project", "space_group": "Amm2", "cell": {"a": 4.031, "b": 25.126, "c": 8.991}, "sites": [["Ca", "2a", 0, 0, 0], ["Ca", "4d", 0, 0.1942, 0.2334], ["Ca", "4e", 0.5, 0.1051, 0.5059], ["Ni", "2b", 0.5, 0, 0.2919], ["Ni", "4d", 0, 0.0493, 0.6955], ["Ni", "4d", 0, 0.0637, 0.2706], ["Ni", "4d", 0, 0.1113, 0.0193], ["Ni", "4d", 0, 0.2012, 0.5748], ["Ni", "4d", 0, 0.2145, 0.9166], ["Ni", "4e", 0.5, 0.0845, 0.8521], ["Ni", "4e", 0.5, 0.1659, 0.0025], ["Ni", "4e", 0.5, 0.1988, 0.7446], ["Ge", "2a", 0, 0, 0.4604], ["Ge", "2b", 0.5, 0, 0.7363], ["Ge", "4d", 0, 0.1378, 0.7659], ["Ge", "4e", 0.5, 0.0848, 0.147], ["Ge", "4e", 0.5, 0.2397, 0.4972]]}}, "values": {"formation_energy_eV_per_atom": -0.421, "energy_above_hull_meV_per_atom": 0, "cohesive_energy_eV_per_atom": 4.44, "band_gap_eV": 0.0, "states_at_fermi_level_per_eV_per_atom": 0.54, "unenhanced_sommerfeld_coefficient_mJ_per_K2_per_mol_of_atoms": 1.26, "density_g_per_cm3": 6.64, "volume_Å3_per_atom": 14.82, "magnetic_order": "none", "dimensions_of_bonding": 3, "is_polar": true, "nearest_neighbours_Å": {"Ni–Ge": 2.31, "Ni–Ni": 2.41, "Ca–Ni": 2.8}, "neighbours": {"Ca1": "12 Ni at 2.80 to 3.27 Å and 6 Ge (2 at 3.07 and 4 at 3.19 Å)", "Ca2": "10 Ni at 2.82 to 3.34 Å, 6 Ge (2 at 3.29, 2 at 3.32 and 2 at 3.48 Å) and 2 Ca at 3.85 Å", "Ca3": "9 Ni at 2.98 to 3.25 Å, 7 Ge at 3.16 to 3.38 Å and 2 Ca at 3.85 Å", "Ni1": "4 Ge (2 at 2.48 and 2 at 2.50 Å), 4 Ni at 2.55 Å and 4 Ca (2 at 3.25 and 2 at 3.27 Å)", "Ni2": "4 Ge (1 at 2.31, 2 at 2.36 and 1 at 2.44 Å), 3 Ni (1 at 2.43 and 2 at 2.60 Å) and 3 Ca (1 at 2.97 and 2 at 2.98 Å)", "Ni3 and Ni5": "3 Ge at 2.32 to 2.34 Å, 3 Ni at 2.51 to 2.55 Å and 4 Ca at 2.87 to 3.30 Å [1 more Ni at 3.07 to 3.16 Å]", "Ni4 and Ni6": "3 Ge at 2.34 to 2.41 Å, 6 Ni at 2.41 to 2.70 Å and 2 Ca at 2.80 to 2.86 Å", "Ni7": "4 Ge (1 at 2.36, 2 at 2.52 and 1 at 2.61 Å), 5 Ni (1 at 2.43, 2 at 2.57 and 2 at 2.60 Å) and 3 Ca (1 at 3.14 and 2 at 3.19 Å) [1 more Ni at 2.99 Å]", "Ni8": "2 Ge at 2.35 and 2.39 Å, 6 Ni (2 at 2.41, 2 at 2.43 and 2 at 2.45 Å) and 2 Ca at 2.95 Å", "Ni9": "5 Ni (1 at 2.43, 2 at 2.51 and 2 at 2.54 Å), 4 Ge (1 at 2.45, 2 at 2.51 and 1 at 2.72 Å) and 3 Ca (1 at 3.17 and 2 at 3.34 Å) [1 more Ni at 2.99 Å]", "Ge1": "6 Ni (2 at 2.32, 2 at 2.44 and 2 at 2.50 Å), 2 Ge at 3.19 Å and 4 Ca at 3.32 Å", "Ge2": "6 Ni at 2.36 Å, 4 Ca (2 at 3.07 and 2 at 3.35 Å) and 2 Ge at 3.19 Å [distorted icosahedron]", "Ge3": "8 Ni at 2.31 to 2.52 Å and 2 Ca at 3.16 Å [2 more Ni at 3.00 Å]", "Ge4 and Ge5": "7 Ni at 2.32 to 2.72 Å and 5 Ca at 3.19 to 3.48 Å"}, "lowest_mixture_of_other_formulas": [{"formula": "CaNi3Ge2", "space_group": "P6_3/mmc", "share_of_atoms": 0.6, "formation_energy_eV_per_atom": -0.478, "structure_is_by_analogy": true}, {"formula": "CaNi4Ge", "space_group": "Cmmm", "share_of_atoms": 0.4, "formation_energy_eV_per_atom": -0.305, "structure_is_by_analogy": true}], "energy_above_that_mixture_meV_per_atom": -12}, "notes_on_the_results": {"notes": ["The relaxed crystal is itself among the listed phases, one from the Materials Project, and the Materials Project or the COD lists a sample in its space group.", "No lower state came from starting with parallel or opposed spins."]}, "run_times": {"relaxation_and_ground_state": ["The learned potential PET-OMat, first guess at the structure, which DFT may not use (30 atoms): 11 s on 4 vCPUs (AMD EPYC).", "r²SCAN single point (30 atoms, 24 k-points, spin-polarised): 74 s on 4 vCPUs (AMD EPYC).", "r²SCAN single point, 15 runs: from 19 s (30 atoms, 72 k-points, light settings) to 92 s (60 atoms, 36 k-points, spin-polarised, light settings) on 16 vCPUs (AMD EPYC), summing to 12 min.", "r²SCAN relaxation (30 atoms, 84 k-points, 5 steps): 60 s on 16 vCPUs (AMD EPYC).", "r²SCAN single point with band energies (30 atoms, 120 k-points, bands at 105 k-points): 80 s on 16 vCPUs (AMD EPYC).", "Together these used 3.8 vCPU-hours."]}}